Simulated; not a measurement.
{"formula": "CsFeAsF6", "space_group": "C2", "property": "magnetic ground state among collinear orders", "method": {"name": "r²SCAN+U (U = 2.5 eV on Fe)", "program": "dft", "known_error": "On oxides and halides with a U in our tests, it told rightly whether a magnet has a net moment or is an antiferromagnet in 158 of 184, missed measured ordered moments by 0.3 μB on average, and gave an order to 10 of 11 that really have none. Its competing phases and elements may have used any of our builds. Put on one zero, their energies agreed within 0.13 meV per atom in nine of ten, but about one magnetic run in fifty ended in another state."}, "notes": ["The moments are spins alone, and a site's is that within a sphere whose radius is about 0.4 of its atom's shortest bond.", "A label such as F3 counts that element's sites, in the structure's order.", "In our tests on five chlorides and bromides, the gap in r²SCAN with a U was up to 1.5 eV too narrow. We have tested no fluoride, whose gap may be several eV too narrow."], "caution": "Some of these results are doubtful; see the notes after them.", "structure": {"cell": {"a": 6.129, "b": 8.924, "c": 6.25, "beta": 91.88}, "sites": [["Cs", "2a", 0, 0, 0], ["Fe", "2b", 0, 0.686, 0.5], ["As", "2b", 0, 0.3209, 0.5], ["F", "4c", 0.1101, 0.4714, 0.6657], ["F", "4c", 0.2305, 0.8376, 0.6632], ["F", "4c", 0.2074, 0.6978, 0.2777]], "relaxed_in": "r²SCAN+U (U = 2.5 eV on Fe)", "starting_structure": "a calculated one from the Alexandria database"}, "values": {"magnetic_order": "ferromagnetic", "kind_of_order_is_decided_in_this_method": false, "net_moment_μB_per_formula_unit": 4.0, "magnetisation_T": 0.27, "site_moments_μB": {"Fe": 3.35, "F3": 0.05}, "list_of_orders": [{"order": "spins opposed in all of the Fe–Fe pairs at 5.41 Å and none at 6.25 Å", "energy_meV_per_magnetic_atom": -0.2}, {"order": "spins opposed in all of the Fe–Fe pairs at 5.41 Å and all at 6.25 Å", "energy_meV_per_magnetic_atom": -0.2}, {"order": "spins opposed in half of the Fe–Fe pairs at 5.41 Å and none at 6.25 Å", "energy_meV_per_magnetic_atom": -0.1}, {"order": "spins opposed in half of the Fe–Fe pairs at 5.41 Å and all at 6.25 Å", "energy_meV_per_magnetic_atom": -0.1}, {"order": "parallel spins", "energy_meV_per_magnetic_atom": 0}]}, "ground_state": {"method": "r²SCAN+U", "program": "dft", "energy_above_hull_meV_per_atom": 118}, "notes_on_the_results": {"notes": ["By their coarse meshes of k-points, the list's energies can be several meV off.", "The lowest orders that were compared lie within 1 meV per magnetic atom of each other, so in this method the crystal would order only below about 10 K, if at all, unless other pairs of spins couple more strongly.", "The magnetic order is undecided, since the lowest states are too close to rank with confidence. One of them has opposed spins and no net moment, and the values are for another.", "No state is clearly lower than this one, of those found from seven collinear starts. The list's distances and energies, per Fe, are from rougher runs with fewer k-points, on the structure relaxed from parallel spins. With the full k-points, and relaxed only where that promised a gain, the best other state lies 0.2 meV per Fe lower. That is so slight that parallel spins are shown by convention. The list leaves out further states, from 0.0 up.", "The electrons with a U may settle in several states, and this is the lowest that a search found in this cell."]}}